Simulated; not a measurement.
{"step": "CCOH* → CCO* + H*", "face": "Ir(211)", "about": "Part of a network of reactions for the thermal atomic layer deposition of Ir on itself. The slab was cut from the crystal at rev-vdW-DF2's lattice (a = 3.859 Å), and is 8.5 Å thick, with its lowest 50% of atoms held. It has (111) terraces three atoms wide, between (100) steps. In rev-vdW-DF2's tests of this slab with Cl, CO and an adatom, a finer k-mesh than the energies' moved an energy of adsorption by up to 0.008 eV (0.4%), a wider cell (where the site was the same) by 0.009 eV (0.5%), and more held layers by 0.02 eV (1.2%), where the percentages are of those energies' mean size.", "method": "Plane-wave PAW DFT in our DFT code. rev-vdW-DF2 made the structures and vibrations, from starts that learned potentials proposed, and r²SCAN+rVV10, optB88-vdW and RPBE are single points on those structures. optB88-vdW is close kin to rev-vdW-DF2, so their agreement shows little, and RPBE has no dispersion, so it binds large fragments too weakly. A star marks what is adsorbed. Each fragment is alone in its cell on a clean face, where a film that grows is crowded and rough. Energies are electronic, with no zero-point energy unless they say so. The slab is Ir72, with its lowest 36 atoms held, in a cell of 1.09 nm² by 25 Å, with a dipole correction. Its k-mesh is 2×2 shifted for structures and 3×3 shifted for energies, which are extrapolated from a Gaussian smearing of 0.2 eV. Each energy had a search for lower electronic states. rev-vdW-DF2's also tested for a magnet, and the other methods have spin only where it found one. Wavenumbers are with the slab held still, so by the reduced mass the stretch of a bond to one of its atoms is too low, by up to about half where that atom is much the lighter. Reactants and products are each at their lowest found, and apart, from runs that aren't among those timed here. Atoms count as bonded within 1.22 times the sum of their covalent radii plus 0.1 Å, and hollows of different stacking aren't told apart.", "search": "The learned potential PET-MAD began 18 scans and 40 guesses with the bonds half made, and refined the lowest, which it also tried at 24 other places. Another learned potential climbed from 32 copies of the lowest tops. DFT tried 3 of the lowest paths, and a lower one may exist. Moves between sites and conformers are taken to be faster than the step. One calculator jumped between all these structures, which is the likely cause of any warning on its trajectory's energy.", "known_errors": ["Against 15 barriers of small molecules on Ru, Rh, Ir and NiAl, derived from measurements (three are those of functionals that match molecular beams, one of them RPBE), the mean absolute error was 0.41 eV (46% of the mean size) in rev-vdW-DF2, 0.50 (55%) in r²SCAN+rVV10, 0.35 (39%) in optB88-vdW and 0.16 (18%) in RPBE. On average rev-vdW-DF2 put the 7 from the gas 0.56 eV (77%) too low, the 5 splittings on the surface 0.29 eV (31%) too low and the 3 recombinations 0.28 eV (22%) too high. In rev-vdW-DF2, 29 differences between them of over 0.2 eV (0.87 on average) were 58% off, and 86% had the right sign. So rev-vdW-DF2 missed our pass mark (0.2 eV and 25%, with differences under 50% off and 85% right in sign). RPBE met it. Trends between faces are barely tested. No measured case had a halogen, a precursor or a large ligand, or was on Mo or a silicide.", "A random 162 steps were searched again on PET-MAD alone, about three times as hard and from another seed. In rev-vdW-DF2 its top was over 0.1 eV lower (about 14% of a typical barrier) in 24, and that much higher in 11. Only 10 of the lower ones were converged saddles that lead to the products, and those were at most 0.5 eV lower.", "As a test of the program alone, VASP made r²SCAN+rVV10 single points on the same structures for 1099 steps of smaller fragments without spin. Its barriers differed from our DFT code's by a mean 0.004 eV (0.6% of their mean size), and by at most 0.03."], "outcome": "The top is a saddle that was converged on DFT's forces, with a negative curvature along its mode. DFT relaxations from its two sides gave the structures before and after it. Those could stop at 0.05 eV/Å, so either may be a shelf and no true minimum.", "top_above_the_reactants_eV": {"rev-vdW-DF2": 1.16, "r²SCAN+rVV10": 1.18, "optB88-vdW": 1.12, "RPBE": 1.24, "range": "0.12 eV, 10% of their mean size (0.06 eV without RPBE)"}, "reaction_energy_eV": {"rev-vdW-DF2": -0.12, "r²SCAN+rVV10": -0.18, "optB88-vdW": -0.14, "RPBE": -0.16, "range": "0.06 eV, 40% of their mean size (0.06 eV without RPBE)", "signs": "agree"}, "rates": {"about": "By transition-state theory, at kT/h over the highest in free energy of the top and the two sides, with no tunnelling, diffusion or count of equivalent paths. Where two fragments meet, a constant is per site, and is to be multiplied by both coverages. The adsorbate's atoms vibrate harmonically on a rigid slab, with imaginary modes and those under 50 cm⁻¹ raised to that, which understates the entropy of what is loosely bound.", "°C": [200, 300, 400], "forward": {"rev-vdW-DF2_zero_point_change_to_the_top_eV": -0.19, "rev-vdW-DF2_prefactor_over_the_top_at_300_°C_per_s": "8.3e+12", "log10_rate_constant_per_s": {"rev-vdW-DF2": [2.6, 4.4, 5.7], "r²SCAN+rVV10": [2.3, 4.2, 5.5], "optB88-vdW": [3.0, 4.8, 6.0], "RPBE": [1.7, 3.7, 5.1], "range": [1.3, 1.1, 0.9], "range_without_RPBE": [0.7, 0.6, 0.5]}}, "backward": {"rev-vdW-DF2_zero_point_change_to_the_top_eV": -0.04, "rev-vdW-DF2_prefactor_over_the_top_at_300_°C_per_s": "3.9e+12", "log10_rate_constant_per_s": {"rev-vdW-DF2": [-0.6, 1.8, 3.4], "r²SCAN+rVV10": [-1.5, 1.0, 2.7], "optB88-vdW": [-0.4, 1.9, 3.5], "RPBE": [-1.9, 0.6, 2.4], "range": [1.5, 1.3, 1.1], "range_without_RPBE": [1.1, 0.9, 0.8]}}}, "in_rev-vdW-DF2": {"apart": {"CCOH*": "C to 3 Ir; C to 2 Ir", "CCO*": "C to 3 Ir; C to 1 Ir", "H*": "H to 2 Ir"}, "along_the_path": {"before": {"eV_against_the_top_on_the_structures_mesh": -0.59, "parting_O3–H4_Å": 0.98, "bonded": "C to 2 Ir (×2)"}, "top": {"eV_against_the_top_on_the_structures_mesh": 0.0, "parting_O3–H4_Å": 1.39, "bonded": "C to 2 Ir (×2); H to 1 Ir"}, "after": {"eV_against_the_top_on_the_structures_mesh": -0.6, "parting_O3–H4_Å": 2.83, "bonded": "C to 2 Ir; C to 1 Ir; O to 1 Ir; H to 1 Ir"}}, "at_the_top": {"bonds_to_the_slab_Å": {"C1–Ir(s)": [1.92, 2.01], "C2–Ir(s)": [2.08, 2.46], "H4–Ir(s)": [1.78]}, "own_bonds_Å": {"C1–C2": 1.42, "C2–O3": 1.26}, "bader_charge_e": -0.4, "bader_charges_e": {"C1": -0.34, "C2": 0.7, "O3": -1.02, "H4": 0.26}, "work_function_eV": {"clean": 5.53, "with_it": 5.71}, "d_band_centre_of_the_bonded_atoms_when_clean_eV": -2.08, "largest_move_of_a_slab_atom_Å": 0.13, "wavenumbers_cm-1": "1184i 109 254 348 391 432 469 676 703 1021 1123 1523", "structure_Å": "C1 0.00 0.00 0.89; C2 0.00 1.42 0.80; O3 0.04 2.33 1.67; H4 -0.02 3.48 0.89; Ir(s) -1.83 -0.04 0.05; Ir(s) 0.44 -1.69 0.09; Ir(s) -0.24 1.77 -1.23; Ir(s) 0.06 4.38 -0.64"}}, "run_times": ["a search for a fragment's poses with the learned potential PET-MAD (76 atoms): 349 s on 16 vCPUs (AMD EPYC).", "a search for a step's saddles with the learned potential PET-MAD (76 atoms): 666 s on 16 vCPUs (Intel Xeon).", "rev-vdW-DF2 search for a saddle and its ends in our DFT code, with the learned potential PET-MAD choosing the steps (76 atoms): 830 s on 16 vCPUs (AMD EPYC).", "rev-vdW-DF2 relaxation of a slab in our DFT code (72 atoms): 37 s on 16 vCPUs (AMD EPYC).", "rev-vdW-DF2 single point on a slab in our DFT code, with a search for lower electronic states, 3 runs (72 to 76 atoms): 23 to 314 s each on 16 vCPUs (AMD EPYC).", "r²SCAN+rVV10 single point on a slab in our DFT code, with a search for lower electronic states, 2 runs (72 to 76 atoms): 120 to 195 s each on 16 vCPUs (AMD EPYC).", "optB88-vdW single point on a slab in our DFT code, with a search for lower electronic states, 2 runs (72 to 76 atoms): 48 to 64 s each on 16 vCPUs (AMD EPYC).", "RPBE single point on a slab in our DFT code, with a search for lower electronic states, 2 runs (72 to 76 atoms): 37 to 151 s each on 16 vCPUs (AMD EPYC, Intel Xeon).", "searches for saddles and their ends with a learned potential, and not DFT (76 atoms): 28 s on one shared H100.", "rev-vdW-DF2 force constants of an adsorbate by finite differences in our DFT code (76 atoms): 634 s on 16 vCPUs (AMD EPYC)."]}